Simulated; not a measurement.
{"material": "amorphous Sn₇₄Ga₁₈Zn₈ oxide", "family": "amorphous oxide semiconductors", "design": {"base": "Sn", "second": "Zn", "second_percent": 8, "third": "Ga", "third_percent": 18, "fourth": null, "fourth_percent": 0}, "nominal_atomic_percent": {"Ga": 6.36, "O": 64.66, "Sn": 26.15, "Zn": 2.83}, "method": "One cell of this glass, which learned potentials quenched from the melt and DFT then relaxed. One cell's values scatter about the glass's. Springs kept the hot anions from pairing. So fast a quench leaves more disorder than a real glass has, and the composition may really crystallise or unmix. VASP then calculated the cells in r²SCAN+rVV10 at one k-point, without spin. A cell counts as relaxed if no force is over 0.15 eV/Å. A learned potential proposes how the ions follow a strain or a field, and directions in which it slides are pinned. That can leave one cell's modulus a fifth too high. The moduli are Voigt's averages, an upper bound. Neighbours are counted within 1.32 times the cation's usual distance to its three nearest anions, and their means are over the cations. The mean bond length averages each kind of bond's median. The formation energy is from the elements' crystals and molecules, whose runs had their own cutoff and k-meshes, with no correction. The electrons' responses are plain r²SCAN's. The spectrum is of independent electrons on a finer mesh, with the empty bands raised by HSE06's shift. Tauc's line is fitted where α is 30,000 to 200,000 per cm, and no gap is given where it ends well below the cells' lowest transitions. The index is at 633 nm, from ε∞ in a finite field, with that spectrum's dispersion.", "check_against_measurements": {"summary": "Against measurements on dense films and bulk glasses of oxides and oxynitrides, this method's mean error, and its root-mean-square error in a change, were: density 1% low and 5% (45 cases); Young's modulus 18% low and 21% (29 cases); index 1% high and 3% (34 cases); dielectric constant κ 3% low and 37% (76 cases); Tauc gap 13% low and 23% (31 cases, and 1 with no value). Over amorphous materials of all sorts, they were 1% high and 2% for 50 bond lengths, and 1% high and 13% for 53 coordination numbers. No formation energy or thermal conductivity was compared.", "properties": {"density": {"bar": "met", "least_change_taken_as_resolved": "12%"}, "Young's modulus": {"bar": "missed, with an error in a change of 21% (23% among films), against a bar of 11% and 64% for predicting no change", "least_change_taken_as_resolved": "26%"}, "refractive index": {"bar": "missed, with an error in a change of 4.1% among films, against a bar of 3.5% and 19% for predicting no change", "least_change_taken_as_resolved": "7%"}, "dielectric constant κ": {"bar": "missed, with an error in a change of 37% (45% among films), against a bar of 15% and 90% for predicting no change", "least_change_taken_as_resolved": "57%"}, "mean bond length": {"bar": "missed, with an error in a change of 2.7% among films, against a bar of 2% and 22% for predicting no change", "least_change_taken_as_resolved": "4%"}, "mean coordination number": {"bar": "missed, with an error in a change of 13% (15% among films), against a bar of 10% and 69% for predicting no change", "least_change_taken_as_resolved": "17%"}}}, "atoms_in_the_cell": {"Ga": 6, "O": 64, "Sn": 26, "Zn": 3}, "density_g_per_cm3": 6.3, "youngs_modulus_gpa": 139.926, "mean_coordination": 5.571, "mean_bond_length_angstrom": 2.041, "formation_energy_ev_per_atom": -1.781, "bulk_modulus_gpa": 127.596, "shear_modulus_gpa": 53.114, "failures": [], "structure_from_the_learned_potential": {"cubic_cell_side_angstrom": 10.779, "positions_angstrom": {"Ga": [[8.184, 3.267, 3.677], [9.285, 2.731, 6.711], [7.826, 8.125, 7.669], [0.197, 6.516, 7.783], [3.591, 8.23, 6.129], [2.902, 9.873, 3.211]], "O": [[7.178, 7.879, 9.329], [1.348, 2.757, 3.119], [9.586, 7.635, 8.405], [9.574, 8.568, 3.43], [4.049, 9.424, 4.724], [7.011, 6.586, 6.78], [0.255, 0.408, 0.581], [6.51, 2.822, 10.272], [5.111, 5.314, 0.769], [3.076, 0.708, 2.069], [2.425, 10.061, 10.085], [2.055, 7.49, 5.399], [0.261, 8.289, 0.527], [1.785, 4.566, 5.492], [3.121, 6.78, 2.575], [5.871, 4.862, 8.844], [5.833, 0.733, 5.961], [8.467, 9.405, 1.236], [3.044, 7.192, 0.021], [5.839, 6.677, 2.972], [0.321, 0.182, 8.487], [6.559, 4.052, 4.425], [8.986, 1.076, 5.644], [3.925, 9.18, 1.789], [0.399, 2.326, 6.263], [8.831, 6.659, 1.346], [4.422, 6.574, 5.474], [0.597, 5.538, 0.558], [1.392, 2.537, 8.872], [7.442, 1.584, 3.395], [6.072, 0.232, 0.829], [3.239, 4.386, 9.026], [4.268, 7.49, 7.787], [8.292, 10.428, 9.336], [0.09, 9.509, 5.87], [8.004, 9.327, 6.415], [8.82, 1.611, 0.812], [9.275, 3.824, 5.076], [5.163, 2.806, 1.825], [4.324, 4.061, 6.566], [3.886, 4.411, 3.471], [0.806, 6.157, 3.442], [3.198, 9.876, 7.318], [10.362, 0.493, 3.195], [4.17, 1.977, 4.484], [8.65, 5.052, 10.056], [10.669, 3.168, 0.206], [0.89, 4.923, 8.273], [9.833, 3.634, 2.687], [9.086, 2.381, 8.584], [3.889, 1.534, 9.941], [7.526, 3.947, 1.936], [3.109, 1.725, 7.103], [6.448, 8.058, 1.04], [4.914, 9.352, 9.933], [1.312, 8.889, 2.938], [10.276, 6.625, 6.017], [1.445, 7.863, 8.227], [2.883, 3.534, 0.776], [7.155, 3.013, 6.936], [8.313, 6.217, 3.921], [8.994, 4.669, 7.434], [6.872, 9.374, 3.684], [2.066, 0.287, 4.608]], "Sn": [[1.449, 7.093, 1.517], [2.132, 3.558, 7.195], [5.619, 2.787, 5.688], [3.159, 8.403, 9.182], [6.952, 1.917, 1.369], [7.709, 7.81, 2.721], [6.993, 9.5, 10.535], [1.496, 4.136, 10.157], [8.487, 5.642, 5.753], [7.467, 10.622, 5.03], [2.319, 0.766, 8.739], [4.083, 10.721, 0.442], [3.283, 2.62, 2.686], [10.732, 1.972, 1.851], [9.414, 4.779, 1.068], [4.629, 3.668, 10.34], [2.851, 5.889, 4.38], [10.341, 9.624, 1.825], [4.664, 7.306, 1.342], [7.637, 3.847, 8.817], [0.166, 0.607, 5.178], [5.17, 5.789, 7.227], [9.702, 0.937, 9.802], [5.74, 4.739, 2.629], [0.247, 7.891, 4.604], [3.761, 0.369, 5.74]], "Zn": [[8.754, 7.086, 10.211], [0.002, 9.206, 7.856], [0.336, 4.198, 4.2]]}}, "structure_relaxed_by_dft": {"cubic_cell_side_angstrom": 10.759, "positions_angstrom": {"Ga": [[8.175, 3.256, 3.679], [9.285, 2.73, 6.712], [7.809, 8.11, 7.646], [0.17, 6.482, 7.764], [3.602, 8.212, 6.114], [2.896, 9.856, 3.208]], "O": [[7.15, 7.864, 9.308], [1.352, 2.752, 3.124], [9.56, 7.63, 8.383], [9.538, 8.57, 3.425], [4.066, 9.413, 4.707], [6.991, 6.559, 6.768], [0.275, 0.409, 0.575], [6.507, 2.811, 10.251], [5.093, 5.295, 0.768], [3.061, 0.707, 2.065], [2.412, 10.042, 10.076], [2.056, 7.494, 5.374], [0.254, 8.276, 0.518], [1.784, 4.567, 5.488], [3.118, 6.762, 2.567], [5.862, 4.853, 8.835], [5.827, 0.735, 5.968], [8.455, 9.4, 1.198], [3.033, 7.165, 0.014], [5.825, 6.667, 2.974], [0.326, 0.18, 8.459], [6.549, 4.048, 4.43], [8.972, 1.077, 5.642], [3.916, 9.152, 1.783], [0.416, 2.324, 6.267], [8.83, 6.657, 1.36], [4.425, 6.55, 5.461], [0.604, 5.529, 0.564], [1.395, 2.523, 8.877], [7.42, 1.57, 3.406], [6.056, 0.236, 0.815], [3.24, 4.388, 9.019], [4.255, 7.46, 7.783], [8.261, 10.42, 9.301], [0.079, 9.489, 5.86], [7.916, 9.284, 6.349], [8.816, 1.601, 0.819], [9.269, 3.814, 5.078], [5.16, 2.789, 1.832], [4.302, 4.043, 6.565], [3.884, 4.401, 3.474], [0.792, 6.147, 3.425], [3.196, 9.853, 7.31], [10.344, 0.504, 3.191], [4.167, 1.969, 4.474], [8.63, 5.052, 10.05], [10.649, 3.169, 0.204], [0.89, 4.901, 8.26], [9.819, 3.622, 2.683], [9.074, 2.38, 8.578], [3.898, 1.526, 9.914], [7.515, 3.938, 1.932], [3.099, 1.718, 7.09], [6.439, 8.039, 1.035], [4.897, 9.332, 9.905], [1.302, 8.876, 2.926], [10.246, 6.614, 5.992], [1.438, 7.825, 8.216], [2.874, 3.509, 0.781], [7.144, 3.039, 6.925], [8.3, 6.196, 3.907], [8.997, 4.688, 7.438], [6.844, 9.388, 3.626], [2.064, 0.281, 4.61]], "Sn": [[1.449, 7.089, 1.51], [2.116, 3.543, 7.18], [5.606, 2.784, 5.689], [3.142, 8.384, 9.163], [6.947, 1.908, 1.365], [7.686, 7.793, 2.724], [6.97, 9.485, 10.505], [1.499, 4.132, 10.143], [8.465, 5.624, 5.742], [7.444, 10.622, 4.988], [2.317, 0.762, 8.726], [4.072, 10.698, 0.446], [3.283, 2.616, 2.687], [10.732, 1.974, 1.844], [9.403, 4.78, 1.075], [4.623, 3.651, 10.321], [2.846, 5.881, 4.371], [10.315, 9.616, 1.815], [4.657, 7.285, 1.332], [7.632, 3.85, 8.806], [0.167, 0.608, 5.177], [5.159, 5.771, 7.219], [9.688, 0.927, 9.781], [5.735, 4.729, 2.63], [0.236, 7.877, 4.588], [3.764, 0.368, 5.733]], "Zn": [[8.734, 7.088, 10.204], [0.011, 9.177, 7.839], [0.338, 4.207, 4.188]]}}, "run_times": ["melt and quench on the learned potential PET-MAD-S 1.6 (with VASP's single points, to correct its pressure), 6 runs (99 to 102 atoms): 1,723 to 4,241 s each on 16 vCPUs (AMD EPYC, Intel Xeon).", "r²SCAN+rVV10 relaxation in VASP, 6 runs (99 to 102 atoms): 910 to 2,302 s each on 16 vCPUs (AMD EPYC, Intel Xeon).", "r²SCAN response to a field in VASP, 4 runs (99 to 102 atoms): 1,096 to 4,264 s each on 16 vCPUs (AMD EPYC, Intel Xeon).", "r²SCAN+rVV10 force constants in VASP, 4 runs (99 to 102 atoms): 1,492 to 1,755 s each on 16 vCPUs (AMD EPYC, Intel Xeon).", "r²SCAN+rVV10 elastic constants in VASP, 6 runs (99 to 102 atoms): 2,486 to 3,564 s each on 16 vCPUs (AMD EPYC, Intel Xeon).", "HSE06 levels in VASP, 4 runs (99 to 102 atoms): 273 to 392 s each on 16 vCPUs (AMD EPYC, Intel Xeon).", "r²SCAN optical spectrum in VASP, 4 runs (99 to 102 atoms): 1,736 to 2,905 s each on 16 vCPUs (AMD EPYC)."]}